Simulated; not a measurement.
{"material": "amorphous Ge₃₉Ga₂₁Se₄₀", "family": "selector and phase-change alloys", "design": {"base": "Se", "second": "Ge", "second_percent": 39, "third": "Ga", "third_percent": 21, "fourth": null, "fourth_percent": 0}, "nominal_atomic_percent": {"Ga": 21.0, "Ge": 39.0, "Se": 40.0}, "method": "One cell of this glass, which learned potentials quenched from the melt and DFT then relaxed. One cell's values scatter about the glass's. The melts were cooled under a load, which was chosen to bring six trial glasses near their measured densities. So fast a quench leaves more disorder than a real glass has, and the composition may really crystallise or unmix. VASP then calculated the cells in r²SCAN+rVV10 at one k-point, without spin. A cell counts as relaxed if no force is over 0.15 eV/Å. A learned potential proposes how the ions follow a strain or a field, and directions in which it slides are pinned. That can leave one cell's modulus a fifth too high. The moduli are Voigt's averages, an upper bound. Neighbours are counted within 0.4 Å of the sum of their covalent radii but not across four-membered rings, and their means are over the atoms. The mean bond length averages each kind of bond's median. The formation energy is from the elements' crystals and molecules, whose runs had their own cutoff and k-meshes, with no correction. The electrons' responses are plain r²SCAN's. The spectrum is of independent electrons on a finer mesh, with the empty bands raised by HSE06's shift. Tauc's line is fitted where α is 100,000 to 400,000 per cm. The index is at 1550 nm, from that spectrum alone. The index leaves out the defects' absorption, below the Tauc gap or under 0.25 eV in r²SCAN. A nearly gapless cell's index can be a fifth from the others'.", "check_against_measurements": {"summary": "Against measurements on chalcogenide films and glasses, this method's mean error, and its root-mean-square error in a change, were: density 3% low and 4% (32 cases, and 1 with no value); Young's modulus 14% low and 20% (32 cases); index 7% high and 11% (18 cases); dielectric constant κ 4% high and 24% (8 cases, and 2 with no value); Tauc gap 22% low and 29% (27 cases). Over amorphous materials of all sorts, they were 1% high and 2% for 50 bond lengths, and 1% high and 13% for 53 coordination numbers. Between like materials the Tauc gap did no better than predicting no change. There were too few cases to judge dielectric constant κ. No formation energy or thermal conductivity was compared.", "properties": {"density": {"bar": "met", "least_change_taken_as_resolved": "10%"}, "Young's modulus": {"bar": "missed, with an error in a change of 20%, against a bar of 13% and 44% for predicting no change", "least_change_taken_as_resolved": "22%"}, "refractive index": {"bar": "missed, with an error in a change of 11%, against a bar of 3.5% and 22% for predicting no change", "least_change_taken_as_resolved": "13%"}, "mean bond length": {"bar": "missed, with an error in a change of 2.7% among films, against a bar of 2% and 22% for predicting no change", "least_change_taken_as_resolved": "4%"}, "mean coordination number": {"bar": "missed, with an error in a change of 13% (15% among films), against a bar of 10% and 69% for predicting no change", "least_change_taken_as_resolved": "17%"}}, "failed": {"Tauc gap, between like materials": "an error in a change of 29%, against a bar of 9% and 24% for predicting no change"}}, "atoms_in_the_cell": {"Ga": 22, "Ge": 40, "Se": 41}, "density_g_per_cm3": 4.971, "youngs_modulus_gpa": 52.806, "mean_coordination": 3.417, "mean_bond_length_angstrom": 2.479, "formation_energy_ev_per_atom": -0.236, "bulk_modulus_gpa": 34.335, "shear_modulus_gpa": 21.23, "failures": [], "structure_from_the_learned_potential": {"cubic_cell_side_angstrom": 13.76, "positions_angstrom": {"Ga": [[6.052, 3.792, 5.518], [2.448, 8.561, 12.198], [4.266, 0.591, 4.182], [2.706, 3.468, 7.128], [6.558, 2.102, 1.698], [13.414, 11.959, 11.843], [5.589, 4.001, 9.309], [11.209, 1.023, 11.326], [9.802, 9.605, 8.262], [11.22, 10.627, 3.467], [11.929, 5.262, 1.52], [12.982, 4.959, 11.538], [9.723, 3.305, 4.537], [8.733, 5.828, 7.539], [4.773, 4.277, 13.115], [3.637, 8.538, 3.871], [9.782, 11.654, 6.88], [2.585, 13.046, 10.141], [6.462, 8.312, 0.901], [10.413, 1.873, 0.956], [6.885, 6.536, 10.913], [1.313, 11.573, 5.349]], "Ge": [[3.616, 10.995, 6.163], [12.442, 0.44, 1.178], [12.182, 11.711, 1.429], [5.346, 11.972, 4.554], [1.934, 11.627, 3.002], [6.84, 8.607, 9.536], [7.78, 0.536, 5.775], [12.765, 3.552, 6.224], [11.499, 7.823, 8.893], [0.601, 1.453, 2.332], [5.049, 2.833, 3.483], [7.684, 11.92, 11.456], [1.528, 10.745, 12.825], [8.129, 0.071, 9.724], [1.66, 3.243, 9.31], [3.275, 2.348, 13.028], [1.706, 6.877, 0.093], [3.764, 5.799, 1.054], [0.15, 4.957, 0.077], [8.781, 12.442, 13.706], [0.635, 10.665, 1.28], [8.264, 4.959, 1.054], [7.268, 10.066, 4.175], [10.432, 8.557, 13.124], [11.257, 13.625, 6.634], [5.374, 11.046, 11.974], [12.908, 8.028, 5.424], [13.321, 0.278, 7.981], [11.783, 7.672, 1.435], [1.542, 3.1, 0.826], [2.596, 0.085, 2.441], [1.705, 6.674, 7.901], [13.608, 1.697, 4.675], [3.869, 0.215, 0.326], [2.874, 1.699, 10.691], [1.092, 0.147, 6.08], [3.338, 12.286, 12.386], [0.41, 8.28, 1.643], [4.804, 10.085, 9.792], [13.214, 2.613, 8.595]], "Se": [[1.096, 4.87, 5.95], [4.201, 12.006, 8.421], [9.869, 1.94, 6.675], [6.193, 13.581, 0.978], [11.121, 5.872, 7.577], [1.214, 5.439, 10.119], [7.955, 6.874, 13.201], [4.656, 4.983, 7.229], [6.991, 3.369, 13.395], [12.798, 10.555, 5.452], [2.909, 8.659, 9.83], [10.726, 8.282, 3.498], [10.406, 4.141, 13.75], [13.291, 0.597, 12.568], [5.211, 1.812, 10.148], [4.152, 8.637, 6.197], [6.378, 2.007, 7.03], [7.618, 12.522, 7.599], [11.256, 11.193, 12.985], [2.992, 4.126, 2.678], [10.567, 13.141, 9.745], [1.345, 7.677, 3.784], [4.132, 10.658, 2.729], [8.122, 5.108, 5.253], [7.87, 8.148, 7.372], [4.672, 5.559, 11.047], [13.672, 8.442, 8.051], [8.692, 9.805, 10.573], [11.639, 4.532, 3.815], [11.569, 3.256, 10.281], [11.843, 0.134, 4.264], [7.736, 10.086, 1.698], [3.256, 1.119, 6.491], [0.333, 12.194, 9.455], [9.261, 1.025, 12.751], [4.98, 8.784, 12.811], [8.811, 1.787, 2.792], [7.959, 4.684, 9.572], [9.225, 11.61, 4.457], [5.248, 6.993, 2.615], [11.821, 7.21, 11.291]]}}, "structure_relaxed_by_dft": {"cubic_cell_side_angstrom": 13.688, "positions_angstrom": {"Ga": [[6.004, 3.845, 5.494], [2.431, 8.491, 12.151], [4.248, 0.594, 4.211], [2.692, 3.445, 7.091], [6.528, 2.097, 1.66], [13.389, 11.892, 11.746], [5.677, 3.801, 9.192], [11.15, 1.033, 11.269], [9.8, 9.602, 8.214], [11.05, 10.59, 3.376], [11.847, 5.229, 1.475], [12.953, 4.941, 11.43], [9.698, 3.257, 4.51], [8.729, 5.801, 7.489], [4.703, 4.269, 13.011], [3.648, 8.484, 3.885], [9.736, 11.594, 6.779], [2.593, 12.935, 10.109], [6.393, 8.231, 0.918], [10.329, 1.901, 0.937], [6.841, 6.447, 10.856], [1.259, 11.513, 5.363]], "Ge": [[3.55, 10.931, 6.173], [12.336, 0.45, 1.157], [12.068, 11.669, 1.387], [5.283, 11.908, 4.539], [1.898, 11.558, 3.023], [6.819, 8.533, 9.504], [7.672, 0.567, 5.791], [12.613, 3.612, 6.24], [11.503, 7.833, 8.857], [0.574, 1.424, 2.349], [5.041, 2.821, 3.455], [7.634, 11.924, 11.375], [1.509, 10.664, 12.797], [8.064, 0.149, 9.621], [1.696, 3.215, 9.278], [3.257, 2.298, 12.969], [1.685, 6.836, 0.13], [3.733, 5.756, 1.057], [0.135, 4.901, 0.056], [8.779, 12.354, 13.614], [0.571, 10.6, 1.311], [8.205, 4.978, 1.103], [7.231, 10.015, 4.16], [10.438, 8.503, 12.972], [11.198, 13.558, 6.581], [5.382, 10.95, 11.923], [12.786, 7.962, 5.331], [13.233, 0.242, 7.968], [11.69, 7.621, 1.41], [1.516, 3.039, 0.817], [2.596, 0.082, 2.473], [1.787, 6.654, 7.805], [13.516, 1.767, 4.683], [3.87, 0.186, 0.353], [2.902, 1.659, 10.631], [1.052, 0.163, 6.037], [3.336, 12.173, 12.36], [0.374, 8.225, 1.684], [4.785, 10.009, 9.752], [13.175, 2.572, 8.555]], "Se": [[1.094, 4.844, 5.918], [4.248, 11.947, 8.388], [9.774, 1.915, 6.668], [6.168, 13.476, 1.021], [11.121, 5.86, 7.564], [1.272, 5.43, 10.082], [7.909, 6.856, 13.109], [4.623, 4.993, 7.226], [6.937, 3.399, 13.326], [12.657, 10.49, 5.327], [2.823, 8.682, 9.758], [10.547, 8.243, 3.454], [10.293, 4.149, 13.636], [13.244, 0.607, 12.487], [5.294, 1.705, 10.302], [4.112, 8.572, 6.237], [6.312, 2.101, 7.08], [7.556, 12.44, 7.553], [11.212, 11.13, 12.821], [2.959, 4.079, 2.686], [10.486, 13.088, 9.686], [1.352, 7.609, 3.814], [4.106, 10.568, 2.68], [8.11, 5.09, 5.199], [7.865, 8.129, 7.34], [4.65, 5.459, 10.888], [13.654, 8.424, 7.905], [8.66, 9.807, 10.506], [11.556, 4.556, 3.76], [11.506, 3.267, 10.214], [11.744, 0.177, 4.226], [7.663, 10.022, 1.679], [3.244, 1.076, 6.513], [0.371, 12.006, 9.359], [9.175, 1.034, 12.674], [4.926, 8.657, 12.738], [8.748, 1.743, 2.792], [7.988, 4.647, 9.534], [9.098, 11.676, 4.365], [5.235, 6.892, 2.646], [12.059, 7.339, 11.257]]}}, "run_times": ["melt and quench on a learned NEP in LAMMPS, and an anneal on PET-MAD-S 1.6, 6 runs (97 to 103 atoms): 944 to 1,735 s each on 4 vCPUs (AMD EPYC).", "r²SCAN+rVV10 relaxation in VASP, 6 runs (97 to 103 atoms): 313 to 1,124 s each on 16 vCPUs (AMD EPYC, Intel Xeon).", "r²SCAN response to a field in VASP, 4 runs (97 to 103 atoms): 1,464 to 2,735 s each on 16 vCPUs (AMD EPYC, Intel Xeon).", "r²SCAN+rVV10 force constants in VASP, 4 runs (97 to 103 atoms): 443 to 737 s each on 16 vCPUs (AMD EPYC).", "r²SCAN+rVV10 elastic constants in VASP, 6 runs (97 to 103 atoms): 558 to 1,604 s each on 16 vCPUs (AMD EPYC, Intel Xeon).", "HSE06 levels in VASP, 4 runs (97 to 103 atoms): 176 to 242 s each on 16 vCPUs (AMD EPYC).", "r²SCAN optical spectrum in VASP, 4 runs (97 to 103 atoms): 424 to 685 s each on 16 vCPUs (AMD EPYC)."]}